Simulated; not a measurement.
{"formula": "Ta8WMo2", "space_group": "C2/m", "property": "Bader charges", "method": {"name": "r²SCAN, with Bader's analysis of the density", "program": "our DFT code", "known_error": "In our tests on over 100 crystals, our DFT code's and VASP's mean charges of an element differed by 0.01 e in the median, and by about 0.3 e at most, in perchlorates, where our DFT code's match a calculation with all the electrons."}, "notes": ["Sites are numbered by element in the order of the structure's list, and are given only where an element's atoms differ by 0.05 e or more.", "A Bader charge is not an oxidation state: in a salt it's usually smaller, and in an alloy it also counts how the atoms share the space.", "Our own script averages the atoms' charges, and gives any maximum of the density on a bond between two like atoms of a non-metal or metalloid to those atoms.", "Electrons between the atoms, as in an electride, count as an atom's unless the density has a maximum there.", "The values leave out spin–orbit coupling."], "values": {"mean_charges_e": {"Ta": 0.28, "W": -0.98, "Mo": -0.62}, "charges_of_unlike_sites_e": {"Ta1": 0.36, "Ta2": 0.19, "Ta3": 0.43, "Ta4": 0.13}, "mean_basin_volumes_Å3": {"Ta": 16.7, "W": 20.3, "Mo": 18.1}}, "structure": {"cell": {"a": 13.388, "b": 4.629, "c": 7.074, "beta": 119.69}, "sites": [["Ta", "4i", 0.0945, 0, 0.4532], ["Ta", "4i", 0.1802, 0, 0.9209], ["Ta", "4i", 0.3628, 0, 0.8111], ["Ta", "4i", 0.4489, 0, 0.2733], ["W", "2a", 0, 0, 0], ["Mo", "4i", 0.2747, 0, 0.364]], "relaxed_in": "r²SCAN", "starting_structure": "a calculated one from the Alexandria database"}, "ground_state": {"method": "r²SCAN", "program": "our DFT code", "energy_above_hull_meV_per_atom": 7, "magnetic_order": "none"}, "run_times": {"this_property": ["Our DFT code, r²SCAN single point with Bader charges (11 atoms, 525 k-points): 24 s on 16 vCPUs (AMD EPYC)."]}}